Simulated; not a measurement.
{"formula": "BaMg4Sn2", "space_group": "P4_2/mnm", "property": "surface energy and work function", "of": {"face": "(1 0 0)", "termination": "Sn, with Mg at 0.54 Å beneath it as cut"}, "method": {"name": "r²SCAN on a slab", "program": "dft", "known_error": "In our r²SCAN tests, work functions were 0.2 eV too low on average and up to 0.7 (37 faces of 16 crystals), and five elements' mean surface energies within 21% of measurement; compounds' are untested."}, "notes": ["The surface stress is rough: in our test on one face of a metal, it went from 0.8 to 1.9 N/m with the mesh and the thickness.", "The cut breaks 14.1 Ba–Mg (3.97 to 4.03 Å), 14.1 Mg–Sn (2.99 Å), 4.7 Ba–Sn (3.64 Å) and 4.7 Mg–Mg (3.29 Å) bonds per nm², for the two new faces together.", "The slab is bare and stoichiometric. A learned potential (PET-OMat) chose its cut and starting positions, from which r²SCAN relaxed it. A reconstruction may have been missed, and no other thickness was tried.", "The values leave out spin–orbit coupling."], "structure": {"cell": {"a": 9.095, "c": 4.668}, "sites": [["Ba", "2a", 0, 0, 0], ["Mg", "8i", 0.158, 0.5866, 0], ["Sn", "4f", 0.2832, 0.2832, 0]], "relaxed_in": "r²SCAN", "starting_structure": "a calculated one from the Alexandria database", "slab": {"atoms": 28, "thickness_A": 18.2, "surface_cell": {"a": 4.67, "b": 9.09, "gamma": 90.0}}}, "values": {"surface_energy_J_per_m2": 0.73, "work_function_eV": 3.89, "tensile_surface_stress_averaged_over_directions_N_per_m": -0.1, "outer_atoms_move_out_from_slab_middle_A": {"Sn": -0.21}}, "ground_state": {"method": "r²SCAN", "program": "dft", "energy_above_hull_meV_per_atom": 19, "magnetic_order": "none"}, "notes_on_the_results": {"notes": ["Another cut of this face gives 0.78 J/m²."]}, "run_times": {"this_property": ["The learned potential PET-OMat, first guess at the structure, which DFT may not use (14 atoms): 11 s on 4 vCPUs (AMD EPYC).", "The learned potential PET-OMat, screening and relaxations of candidate slabs, 5 runs: from 58 s (at most 112 atoms, 1 face) to 3.9 min (at most 112 atoms, 11 faces) on 16 vCPUs, summing to 9.8 min.", "r²SCAN relaxation in a fixed cell, 5 runs (cell with vacuum): from 87 s (28 atoms, 32 k-points, 6 steps) to 3.8 min (56 atoms, 12 k-points, 7 steps) on 16 vCPUs (Intel Xeon), summing to 12 min.", "r²SCAN single point, 10 runs: from 14 s (14 atoms, 576 k-points) to 2.4 min (56 atoms, 30 k-points, cell with vacuum) on 16 vCPUs, summing to 10 min.", "Together these used 8.5 vCPU-hours.", "These runs were for 5 cuts of its faces together."]}}